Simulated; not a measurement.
{"formula": "Sr3Al2Bi4", "space_group": "C2/c", "property": "Bader charges", "method": {"name": "r²SCAN+rVV10, with Bader's analysis of the density", "program": "our DFT code", "known_error": "In our tests on over 100 crystals, our DFT code's and VASP's mean charges of an element differed by 0.01 e in the median, and by about 0.3 e at most, in perchlorates, where our DFT code's match a calculation with all the electrons."}, "notes": ["A Bader charge is not an oxidation state: in a salt it's usually smaller, and in an alloy it also counts how the atoms share the space.", "Our own script averages the atoms' charges, and gives any maximum of the density on a bond between two like atoms of a non-metal or metalloid to those atoms.", "The values leave out spin–orbit coupling.", "The remaining notes are on the crystal's structure and ground state.", "The ground state's two gaps alone don't show whether spin–orbit coupling has inverted the bands.", "Without spin–orbit coupling, the gap in r²SCAN+rVV10 of a compound of Pb, Bi or Po can be far wider than the real one, as it is in PbTe and Bi₂Te₃.", "With spin–orbit coupling a gap in r²SCAN+rVV10 is usually too narrow, unless the bands are inverted, so it needn't be nearer the real one than the gap without."], "values": {"mean_charges_e": {"Sr": 1.41, "Al": 1.45, "Bi": -1.78}, "mean_basin_volumes_Å3": {"Sr": 22.1, "Al": 13.3, "Bi": 53.8}}, "structure": {"cell": {"a": 14.705, "b": 11.455, "c": 7.319, "beta": 91.61}, "sites": [["Sr", "4e", 0, 0.1002, 0.25], ["Sr", "8f", 0.1235, 0.375, 0.9766], ["Al", "8f", 0.2059, 0.1229, 0.5804], ["Bi", "8f", 0.1111, 0.3278, 0.4783], ["Bi", "8f", 0.1542, 0.0889, 0.9329]], "relaxed_in": "r²SCAN+rVV10", "starting_structure": "a calculated one from the Alexandria database"}, "ground_state": {"method": "r²SCAN+rVV10", "program": "our DFT code", "energy_above_hull_meV_per_atom": 13, "magnetic_order": "none"}, "run_times": {"this_property": ["Our DFT code, r²SCAN+rVV10 single point with Bader charges (18 atoms, 72 k-points): 22 s on 16 vCPUs (AMD EPYC)."]}}